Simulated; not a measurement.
{"formula": "YNbNi2Sn2", "space_group": "Pmn2_1", "property": "band gap", "method": {"name": "HSE06, without phonons or spin–orbit coupling, but for the values that name the coupling", "program": "dft", "known_error": "In our tests on eight compounds of Cr, Fe, Co or Ni without moments, HSE06's gap was always wider than the measured one, by 0.5 to 2.3 eV, about as much as it lay above plain r²SCAN's."}, "notes": ["HSE06's band edges were sought on its k-mesh, at points where the ground state's bands lie at or near their edges, and where its own levels pointed to a narrower gap. So a place that symmetry doesn't fix is usually taken from those bands, and is only rough.", "The change that spin–orbit coupling makes to the gap is from HSE06 made self-consistent with it.", "Coordinates of k are in the reciprocal axes of the conventional cell."], "values": {"band_gap_eV": 0.5, "gap_type": "indirect", "valence_top_at": "Γ", "conduction_bottom_at": "near k = (0.48, 0, 0)", "least_direct_gap_eV": 0.62, "least_direct_gap_at": "Γ", "band_gap_with_spin_orbit_eV": 0.49, "least_direct_gap_with_spin_orbit_eV": 0.62}, "structure": {"cell": {"a": 4.326, "b": 8.741, "c": 6.171}, "sites": [["Y", "2a", 0, 0.1214, 0], ["Nb", "2a", 0, 0.6235, 0.0119], ["Ni", "2a", 0, 0.3892, 0.2685], ["Ni", "2a", 0, 0.8504, 0.2356], ["Sn", "2a", 0, 0.1362, 0.4965], ["Sn", "2a", 0, 0.6192, 0.5179]], "relaxed_in": "r²SCAN", "starting_structure": "a calculated one from the Open Quantum Materials Database"}, "ground_state": {"method": "r²SCAN", "program": "dft", "energy_above_hull_meV_per_atom": 0, "band_gap_eV": 0.52, "band_gap_with_spin_orbit_eV": 0.51, "magnetic_order": "none"}, "run_times": {"this_property": ["HSE06 single point with band energies, 2 runs (12 atoms): 15 s (16 k-points, bands at 1 k-point) and 49 s (105 k-points, bands at 11 k-points) on 16 vCPUs (AMD EPYC).", "HSE06+SOC single point with band energies (12 atoms, 16 k-points, bands at 1 k-point): 1.9 min on 16 vCPUs (AMD EPYC).", "Together these used 47 vCPU-minutes."]}}